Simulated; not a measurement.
{"material": "amorphous Sn₇₇In₁₁Ga₆Zn₆ oxide", "family": "amorphous oxide semiconductors", "design": {"base": "Sn", "second": "Ga", "second_percent": 6, "third": "In", "third_percent": 11, "fourth": "Zn", "fourth_percent": 6}, "nominal_atomic_percent": {"Ga": 2.1, "In": 3.85, "O": 64.97, "Sn": 26.97, "Zn": 2.1}, "method": "One cell of this glass, which learned potentials quenched from the melt and DFT then relaxed. One cell's values scatter about the glass's. Springs kept the hot anions from pairing. So fast a quench leaves more disorder than a real glass has, and the composition may really crystallise or unmix. VASP then calculated the cells in r²SCAN+rVV10 at one k-point, without spin. A cell counts as relaxed if no force is over 0.15 eV/Å. A learned potential proposes how the ions follow a strain or a field, and directions in which it slides are pinned. That can leave one cell's modulus a fifth too high. The moduli are Voigt's averages, an upper bound. Neighbours are counted within 1.32 times the cation's usual distance to its three nearest anions, and their means are over the cations. The mean bond length averages each kind of bond's median. The formation energy is from the elements' crystals and molecules, whose runs had their own cutoff and k-meshes, with no correction. The electrons' responses are plain r²SCAN's. ε∞ is from our DFT code, by perturbation theory on a 3×3×3 mesh, with the cells as VASP had relaxed them. The ions' part of κ is VASP's, with Born charges from a finite field at one k-point. The spectrum is VASP's, of independent electrons on a 3×3×3 mesh, with the empty bands raised by HSE06's shift. Tauc's line is fitted where α is 30,000 to 200,000 per cm, and no gap is given where it ends well below the cells' lowest transitions. The index is at 633 nm, from our DFT code's ε∞, with that spectrum's dispersion.", "check_against_measurements": {"summary": "Against measurements on dense films and bulk glasses of oxides and oxynitrides, this method's mean error, and its root-mean-square error in a change, were: density 1% low and 5% (45 cases); Young's modulus 18% low and 21% (29 cases); index 1% high and 3% (34 cases); dielectric constant κ 3% low and 37% (76 cases); Tauc gap 13% low and 23% (31 cases, and 1 with no value). Over amorphous materials of all sorts, they were 1% high and 2% for 50 bond lengths, and 1% high and 13% for 53 coordination numbers. No formation energy or thermal conductivity was compared. Those cases had ε∞ from VASP's finite field at one k-point, so the index and κ with our DFT code's ε∞ haven't been compared with measurements.", "properties": {"density": {"bar": "met", "least_change_taken_as_resolved": "12%"}, "Young's modulus": {"bar": "missed, with an error in a change of 21% (23% among films), against a bar of 11% and 64% for predicting no change", "least_change_taken_as_resolved": "26%"}, "refractive index": {"bar": "missed, with an error in a change of 4.1% among films, against a bar of 3.5% and 19% for predicting no change", "least_change_taken_as_resolved": "7%"}, "dielectric constant κ": {"bar": "missed, with an error in a change of 37% (45% among films), against a bar of 15% and 90% for predicting no change", "least_change_taken_as_resolved": "57%"}, "mean bond length": {"bar": "missed, with an error in a change of 2.7% among films, against a bar of 2% and 22% for predicting no change", "least_change_taken_as_resolved": "4%"}, "mean coordination number": {"bar": "missed, with an error in a change of 13% (15% among films), against a bar of 10% and 69% for predicting no change", "least_change_taken_as_resolved": "17%"}}}, "atoms_in_the_cell": {"Ga": 2, "In": 4, "O": 65, "Sn": 27, "Zn": 2}, "density_g_per_cm3": 6.66, "youngs_modulus_gpa": 137.808, "mean_coordination": 5.886, "mean_bond_length_angstrom": 2.075, "formation_energy_ev_per_atom": -1.765, "static_dielectric_constant": 15.258, "refractive_index": 2.145, "tauc_gap_ev": 2.223, "bulk_modulus_gpa": 128.465, "shear_modulus_gpa": 52.152, "electronic_dielectric_constant": 4.391, "hse06_gap_between_levels_at_gamma_ev": 1.701, "failures": [], "structure_from_the_learned_potential": {"cubic_cell_side_angstrom": 10.753, "positions_angstrom": {"Ga": [[8.487, 3.275, 0.205], [0.12, 8.634, 4.148]], "In": [[7.572, 5.064, 8.002], [1.042, 2.938, 0.808], [9.751, 0.448, 9.828], [1.143, 5.924, 6.043]], "O": [[1.287, 4.398, 2.414], [2.06, 1.624, 5.357], [6.284, 3.242, 8.118], [2.212, 1.236, 0.361], [3.098, 0.489, 3.059], [9.828, 10.264, 6.758], [0.508, 4.83, 7.761], [10.076, 6.071, 0.853], [6.657, 6.968, 2.694], [7.326, 4.945, 10.701], [6.474, 4.157, 4.153], [6.303, 6.546, 8.73], [8.713, 1.563, 8.463], [4.384, 8.847, 3.068], [9.381, 9.161, 9.341], [10.741, 8.078, 2.335], [4.07, 6.33, 3.809], [5.433, 8.17, 0.201], [4.804, 5.18, 6.628], [8.841, 5.999, 3.516], [7.699, 5.936, 5.926], [9.831, 2.048, 0.64], [7.053, 9.321, 4.494], [9.507, 7.9, 5.25], [5.041, 0.144, 1.141], [2.522, 4.502, 5.404], [8.531, 2.384, 4.447], [10.478, 1.915, 6.216], [8.251, 3.809, 2.013], [5.525, 2.812, 1.847], [1.762, 10.36, 7.648], [2.638, 6.839, 1.299], [0.758, 7.576, 9.974], [1.346, 7.017, 4.198], [4.486, 4.615, 9.303], [1.31, 4.694, 10.378], [0.529, 1.693, 9.117], [3.452, 3.047, 3.481], [2.654, 2.65, 8.053], [4.217, 10.132, 5.634], [5.779, 1.036, 3.948], [8.988, 6.679, 8.591], [7.523, 8.605, 7.42], [2.82, 9.735, 9.834], [5.024, 8.945, 8.177], [6.859, 10.23, 9.717], [2.947, 7.491, 6.613], [3.209, 6.867, 9.048], [10.296, 10.47, 4.086], [4.857, 5.56, 0.947], [9.445, 4.037, 9.495], [3.496, 3.392, 0.503], [1.669, 9.359, 4.965], [6.943, 2.322, 10.478], [6.798, 0.644, 6.781], [8.141, 7.739, 0.512], [10.234, 10.278, 0.895], [4.644, 0.964, 9.107], [7.861, 0.746, 2.287], [8.702, 3.774, 6.866], [0.552, 7.577, 7.347], [10.668, 4.48, 4.907], [4.676, 2.711, 5.801], [0.596, 2.03, 2.795], [5.435, 7.719, 5.757]], "Sn": [[0.771, 0.194, 5.893], [4.712, 6.959, 7.579], [8.066, 5.876, 1.637], [7.231, 8.202, 9.484], [3.929, 1.188, 4.71], [5.577, 3.834, 0.119], [8.624, 4.387, 4.912], [2.476, 0.98, 9.087], [6.714, 1.337, 8.7], [1.423, 3.257, 4.196], [3.789, 1.674, 1.663], [7.564, 7.377, 4.545], [10.301, 2.997, 7.87], [9.819, 0.808, 2.47], [10.599, 5.756, 9.462], [3.477, 8.29, 4.795], [4.351, 3.468, 7.614], [10.067, 8.35, 0.434], [2.044, 8.446, 8.436], [4.727, 7.215, 2.001], [4.481, 4.502, 4.625], [9.484, 8.382, 7.272], [6.055, 9.604, 6.341], [4.831, 9.916, 10.173], [6.998, 2.415, 3.121], [3.132, 5.466, 10.581], [0.968, 6.303, 2.338]], "Zn": [[5.979, 10.2, 2.847], [8.615, 1.122, 6.101]]}}, "structure_relaxed_by_dft": {"cubic_cell_side_angstrom": 10.744, "positions_angstrom": {"Ga": [[8.477, 3.277, 0.199], [0.111, 8.631, 4.148]], "In": [[7.554, 5.054, 7.998], [1.043, 2.934, 0.805], [9.744, 0.451, 9.829], [1.136, 5.925, 6.037]], "O": [[1.278, 4.394, 2.42], [2.063, 1.623, 5.35], [6.284, 3.231, 8.094], [2.21, 1.226, 0.358], [3.083, 0.482, 3.049], [9.826, 10.26, 6.771], [0.502, 4.832, 7.749], [10.062, 6.052, 0.842], [6.643, 6.947, 2.697], [7.319, 4.951, 10.684], [6.472, 4.154, 4.163], [6.29, 6.541, 8.727], [8.708, 1.567, 8.466], [4.396, 8.848, 3.067], [9.393, 9.155, 9.34], [10.719, 8.07, 2.337], [4.065, 6.327, 3.805], [5.428, 8.168, 0.209], [4.792, 5.172, 6.623], [8.848, 6.005, 3.509], [7.686, 5.927, 5.925], [9.822, 2.049, 0.648], [7.07, 9.317, 4.487], [9.494, 7.893, 5.26], [5.043, 0.154, 1.124], [2.52, 4.504, 5.409], [8.546, 2.376, 4.421], [10.481, 1.926, 6.2], [8.229, 3.809, 2.015], [5.52, 2.819, 1.852], [1.773, 10.354, 7.637], [2.634, 6.823, 1.305], [0.77, 7.578, 9.971], [1.353, 7.013, 4.198], [4.485, 4.595, 9.291], [1.312, 4.692, 10.363], [0.529, 1.688, 9.108], [3.446, 3.053, 3.47], [2.644, 2.648, 8.039], [4.217, 10.119, 5.63], [5.777, 1.034, 3.946], [8.973, 6.676, 8.588], [7.512, 8.601, 7.428], [2.818, 9.721, 9.832], [5.002, 8.941, 8.164], [6.858, 10.214, 9.703], [2.951, 7.501, 6.604], [3.2, 6.844, 9.031], [10.264, 10.469, 4.096], [4.864, 5.561, 0.939], [9.447, 4.034, 9.488], [3.48, 3.392, 0.51], [1.671, 9.363, 4.951], [6.928, 2.32, 10.463], [6.8, 0.635, 6.775], [8.139, 7.744, 0.528], [10.21, 10.27, 0.92], [4.639, 0.969, 9.078], [7.838, 0.73, 2.286], [8.689, 3.765, 6.855], [0.556, 7.574, 7.345], [10.66, 4.485, 4.9], [4.675, 2.698, 5.795], [0.589, 2.03, 2.802], [5.444, 7.704, 5.743]], "Sn": [[0.769, 0.2, 5.888], [4.71, 6.951, 7.567], [8.063, 5.875, 1.633], [7.224, 8.184, 9.49], [3.923, 1.175, 4.698], [5.573, 3.833, 0.124], [8.621, 4.384, 4.907], [2.472, 0.979, 9.081], [6.714, 1.329, 8.687], [1.42, 3.253, 4.2], [3.784, 1.669, 1.667], [7.545, 7.365, 4.55], [10.289, 2.995, 7.859], [9.798, 0.816, 2.482], [10.592, 5.756, 9.453], [3.466, 8.288, 4.781], [4.349, 3.452, 7.604], [10.068, 8.348, 0.435], [2.054, 8.439, 8.425], [4.717, 7.214, 1.999], [4.474, 4.497, 4.621], [9.476, 8.379, 7.279], [6.055, 9.593, 6.329], [4.828, 9.908, 10.157], [6.988, 2.414, 3.125], [3.133, 5.457, 10.57], [0.964, 6.298, 2.343]], "Zn": [[6.024, 10.202, 2.825], [8.611, 1.112, 6.076]]}}, "run_times": ["r²SCAN response to a field in our DFT code, 4 runs (100 atoms): 28 to 37 s each on one H100."]}